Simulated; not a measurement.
{"step": "cyclo[CH(O)CHCH2CH2CHCH]* → cyclo[CH(O)CHCHCH2CHCH]* + H*", "face": "Ir(100)", "about": "Part of a network of reactions for the thermal atomic layer deposition of Ir on itself. The slab was cut from the crystal at rev-vdW-DF2's lattice (a = 3.859 Å), and is 7.7 Å thick, with its lowest 60% of atoms held. In rev-vdW-DF2 its surface energy is 22% above that of the lowest face that was tried, (111). In rev-vdW-DF2's tests of this slab with Cl, CO and an adatom, a finer k-mesh than the energies' moved an energy of adsorption by up to 0.009 eV (0.5%), a wider cell (where the site was the same) by 0.02 eV (0.9%), and more held layers by 0.06 eV (3.3%), where the percentages are of those energies' mean size. This face is as it was cut. A real clean Ir(100) takes on a denser, nearly hexagonal top layer, which many adsorbates undo, and which wasn't calculated.", "method": "Plane-wave PAW DFT in our DFT code. rev-vdW-DF2 made the structures and vibrations, from starts that learned potentials proposed, and r²SCAN+rVV10, optB88-vdW and RPBE are single points on those structures. optB88-vdW is close kin to rev-vdW-DF2, so their agreement shows little, and RPBE has no dispersion, so it binds large fragments too weakly. A star marks what is adsorbed. Each fragment is alone in its cell on a clean face, where a film that grows is crowded and rough. Energies are electronic, with no zero-point energy unless they say so. The slab is Ir80, with its lowest 48 atoms held, in a cell of 1.19 nm² by 25 Å, with a dipole correction. Its k-mesh is 2×2 shifted for structures and 3×3 shifted for energies, which are extrapolated from a Gaussian smearing of 0.2 eV. Each energy had a search for lower electronic states. rev-vdW-DF2's also tested for a magnet, and the other methods have spin only where it found one. Wavenumbers are with the slab held still, so by the reduced mass the stretch of a bond to one of its atoms is too low, by up to about half where that atom is much the lighter. Reactants and products are each at their lowest found, and apart, from runs that aren't among those timed here. Atoms count as bonded within 1.22 times the sum of their covalent radii plus 0.1 Å, and hollows of different stacking aren't told apart.", "search": "The learned potential PET-MAD began 18 scans and 40 guesses with the bonds half made, and refined the lowest, which it also tried at 24 other places. Another learned potential climbed from 32 copies of the lowest tops. DFT tried 2 of the lowest paths, and a lower one may exist. Moves between sites and conformers are taken to be faster than the step. One calculator jumped between all these structures, which is the likely cause of any warning on its trajectory's energy.", "known_errors": ["Against 15 barriers of small molecules on Ru, Rh, Ir and NiAl, derived from measurements (three are those of functionals that match molecular beams, one of them RPBE), the mean absolute error was 0.41 eV (46% of the mean size) in rev-vdW-DF2, 0.50 (55%) in r²SCAN+rVV10, 0.35 (39%) in optB88-vdW and 0.16 (18%) in RPBE. On average rev-vdW-DF2 put the 7 from the gas 0.56 eV (77%) too low, the 5 splittings on the surface 0.29 eV (31%) too low and the 3 recombinations 0.28 eV (22%) too high. In rev-vdW-DF2, 29 differences between them of over 0.2 eV (0.87 on average) were 58% off, and 86% had the right sign. So rev-vdW-DF2 missed our pass mark (0.2 eV and 25%, with differences under 50% off and 85% right in sign). RPBE met it. Trends between faces are barely tested. No measured case had a halogen, a precursor or a large ligand, or was on Mo or a silicide.", "A random 162 steps were searched again on PET-MAD alone, about three times as hard and from another seed. In rev-vdW-DF2 its top was over 0.1 eV lower (about 14% of a typical barrier) in 24, and that much higher in 11. Only 10 of the lower ones were converged saddles that lead to the products, and those were at most 0.5 eV lower.", "As a test of the program alone, VASP made r²SCAN+rVV10 single points on the same structures for 1099 steps of smaller fragments without spin. Its barriers differed from our DFT code's by a mean 0.004 eV (0.6% of their mean size), and by at most 0.03."], "outcome": "The top is a saddle that was converged on DFT's forces, with a negative curvature along its mode. DFT relaxations from its two sides gave the structures before and after it. Those could stop at 0.05 eV/Å, so either may be a shelf and no true minimum.", "top_above_the_reactants_eV": {"rev-vdW-DF2": 0.38, "r²SCAN+rVV10": 0.35, "optB88-vdW": 0.45, "RPBE": 0.48, "range": "0.13 eV, 31% of their mean size (0.10 eV without RPBE)"}, "reaction_energy_eV": {"rev-vdW-DF2": -0.56, "r²SCAN+rVV10": -0.68, "optB88-vdW": -0.48, "RPBE": -0.41, "range": "0.27 eV, 51% of their mean size (0.20 eV without RPBE)", "signs": "agree"}, "rates": {"about": "By transition-state theory, at kT/h over the highest in free energy of the top and the two sides, with no tunnelling, diffusion or count of equivalent paths. Where two fragments meet, a constant is per site, and is to be multiplied by both coverages. The adsorbate's atoms vibrate harmonically on a rigid slab, with imaginary modes and those under 50 cm⁻¹ raised to that, which understates the entropy of what is loosely bound.", "°C": [200, 300, 400], "forward": {"rev-vdW-DF2_zero_point_change_to_the_top_eV": -0.12, "rev-vdW-DF2_prefactor_over_the_top_at_300_°C_per_s": "2.6e+12", "log10_rate_constant_per_s": {"rev-vdW-DF2": [9.6, 10.1, 10.5], "r²SCAN+rVV10": [10.0, 10.4, 10.8], "optB88-vdW": [8.8, 9.5, 10.0], "RPBE": [8.5, 9.2, 9.7], "range": [1.5, 1.2, 1.1], "range_without_RPBE": [1.2, 0.9, 0.8]}}, "backward": {"rev-vdW-DF2_zero_point_change_to_the_top_eV": 0.01, "rev-vdW-DF2_prefactor_over_the_top_at_300_°C_per_s": "4.5e+12", "log10_rate_constant_per_s": {"rev-vdW-DF2": [2.6, 4.3, 5.6], "r²SCAN+rVV10": [1.6, 3.5, 4.9], "optB88-vdW": [2.7, 4.4, 5.6], "RPBE": [3.0, 4.7, 5.9], "range": [1.4, 1.2, 1.0], "range_without_RPBE": [1.1, 0.9, 0.7]}}}, "in_rev-vdW-DF2": {"apart": {"cyclo[CH(O)CHCH2CH2CHCH]*": "O to 2 Ir; C to 1 Ir (×3)", "H*": "H to 2 Ir", "cyclo[CH(O)CHCHCH2CHCH]*": "O to 2 Ir; C to 1 Ir (×4)"}, "along_the_path": {"before": {"eV_against_the_top_on_the_structures_mesh": -0.4, "parting_C11–H13_Å": 1.1, "bonded": "O to 2 Ir; C to 1 Ir (×3)"}, "top": {"eV_against_the_top_on_the_structures_mesh": 0.0, "parting_C11–H13_Å": 1.27, "bonded": "O to 2 Ir; C to 1 Ir (×4)"}, "after": {"eV_against_the_top_on_the_structures_mesh": -0.89, "parting_C11–H13_Å": 2.94, "bonded": "O to 2 Ir; C to 1 Ir (×4); H to 2 Ir"}}, "at_the_top": {"bonds_to_the_slab_Å": {"O1–Ir(s)": [2.12, 2.13], "C4–Ir(s)": [2.17], "C6–Ir(s)": [2.2], "C11–Ir(s)": [2.5], "C14–Ir(s)": [2.13]}, "own_bonds_Å": {"O1–C2": 1.45, "C2–C4": 1.5, "C4–C6": 1.43, "C6–C8": 1.51, "C8–C11": 1.52, "C11–H13": 1.27, "C2–C14": 1.52, "C11–C14": 1.49}, "bader_charge_e": -0.47, "bader_charges_e": {"O1": -0.92, "C2": 0.47, "C4": -0.12, "C6": -0.08, "C8": 0.06, "C11": -0.04, "C14": -0.11}, "work_function_eV": {"clean": 5.81, "with_it": 4.6}, "d_band_centre_of_the_bonded_atoms_when_clean_eV": -2.02, "largest_move_of_a_slab_atom_Å": 0.21, "wavenumbers_cm-1": "133i 119 153 194 279 341 360 413 455 461 488 525 626 664 787 798 851 872 897 906 948 953 986 1039 1057 1075 1122 1138 1166 1230 1233 1288 1292 1327 1341 1393 1405 1443 2843 2873 2966 2992 3018 3028 3048", "structure_Å": "O1 0.00 0.00 1.62; C2 0.04 -1.20 2.43; H3 0.02 -0.84 3.48; C4 1.34 -1.92 2.17; H5 2.24 -1.33 2.40; C6 1.41 -3.34 2.32; H7 2.38 -3.78 2.57; C8 0.23 -4.05 2.94; H9 0.28 -5.14 2.77; H10 0.30 -3.90 4.04; C11 -1.11 -3.50 2.49; H12 -1.98 -3.87 3.07; H13 -1.35 -4.20 1.46; C14 -1.18 -2.05 2.17; H15 -2.10 -1.56 2.51; Ir(s) -1.42 0.04 0.05; Ir(s) 1.44 0.03 0.05; Ir(s) 1.43 -2.80 0.19; Ir(s) -1.40 -2.69 0.15"}}, "run_times": ["a search for a fragment's poses with the learned potential PET-MAD (95 atoms): 535 s on 16 vCPUs (AMD EPYC).", "a search for a step's saddles with the learned potential PET-MAD (95 atoms): 1,352 s on 16 vCPUs (AMD EPYC).", "rev-vdW-DF2 search for a saddle and its ends in our DFT code, with the learned potential PET-MAD choosing the steps (95 atoms): 1,058 s on 16 vCPUs (AMD EPYC).", "rev-vdW-DF2 relaxation of a slab in our DFT code (80 atoms): 58 s on 16 vCPUs (Intel Xeon).", "rev-vdW-DF2 single point on a slab in our DFT code, with a search for lower electronic states, 3 runs (80 to 95 atoms): 29 to 817 s each on 16 vCPUs (AMD EPYC, Intel Xeon).", "r²SCAN+rVV10 single point on a slab in our DFT code, with a search for lower electronic states, 2 runs (80 to 95 atoms): 193 to 328 s each on 16 vCPUs (AMD EPYC, Intel Xeon).", "optB88-vdW single point on a slab in our DFT code, with a search for lower electronic states, 2 runs (80 to 95 atoms): 49 to 77 s each on 16 vCPUs (AMD EPYC).", "RPBE single point on a slab in our DFT code, with a search for lower electronic states, 2 runs (80 to 95 atoms): 56 to 72 s each on 16 vCPUs (AMD EPYC, Intel Xeon).", "searches for saddles and their ends with a learned potential, and not DFT (95 atoms): 26 s on one shared H100.", "rev-vdW-DF2 force constants of an adsorbate by finite differences in our DFT code, 3 runs (95 atoms): 645 to 792 s each on 16 vCPUs (AMD EPYC, Intel Xeon)."]}